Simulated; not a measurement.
{"formula": "HfTi2Pd4Sb4", "space_group": "I-42m", "property": "surface energy and band edges", "of": {"face": "(0 0 1)", "terminations": ["half a plane of Pd, with Sb at 1.32 Å beneath it as cut", "half a plane of Pd, with HfSb2 at 1.62 Å beneath it as cut"]}, "method": {"name": "r²SCAN on a slab, with HSE06 for the band edges that are marked so", "program": "dft", "known_error": "In our tests on ten faces, ionisation energies were on average 0.4 eV off in HSE06 and 0.8 in r²SCAN, and up to 1.1 and 1.7 too low (MgO), and seven faces' affinities 0.3 and 0.4 eV off on average, and up to 0.9 and 1.2; the surface energy is untested."}, "notes": ["The band edges given are the crystal's own.", "The surface stress is rough: in our test on one face of a metal, it went from 0.8 to 1.9 N/m with the mesh and the thickness.", "The cut leaves half of one plane on each side, and a face that ends in a whole plane can have very different values.", "The slab's two sides differ, so its energy and stress are their means, and any pair of numbers is in the order of the terminations.", "The slab is bare and stoichiometric. A learned potential (PET-OMat) chose its cut and starting positions, from which r²SCAN relaxed it, with its middle held. A reconstruction may have been missed.", "The values leave out spin–orbit coupling."], "caution": "Some of these results are doubtful; see the notes after them.", "structure": {"cell": {"a": 6.233, "c": 12.271}, "sites": [["Hf", "2a", 0, 0, 0], ["Ti", "4d", 0, 0.5, 0.25], ["Pd", "8i", 0.2405, 0.2405, 0.1317], ["Sb", "4c", 0, 0.5, 0], ["Sb", "4e", 0, 0, 0.2608]], "relaxed_in": "r²SCAN", "starting_structure": "a calculated one from the Open Quantum Materials Database", "slab": {"atoms": 66, "thickness_A": 18.4, "surface_cell": {"a": 6.23, "b": 12.47, "gamma": 90.0}}}, "values": {"mean_surface_energy_J_per_m2": 1.36, "ionisation_energy_eV": [4.48, 4.61], "electron_affinity_eV": [3.71, 3.84], "ionisation_energy_hse06_eV": [4.55, 4.75], "electron_affinity_hse06_eV": [3.58, 3.78], "work_function_eV": [4.17, 4.3], "mean_tensile_surface_stress_averaged_over_directions_N_per_m": 1.4, "outer_atoms_move_out_from_slab_middle_A": [{"Pd": -0.36}, {"Pd": -0.54}]}, "ground_state": {"method": "r²SCAN", "program": "dft", "energy_above_hull_meV_per_atom": 5, "magnetic_order": "none"}, "notes_on_the_results": {"notes": ["The slab has no gap, because its faces have states of their own or charge passes between them. Moments or a larger reconstruction could open a gap and lower the energy.", "HSE06 was run on a mesh that is coarse for a slab with no gap, so its band edges are less sure.", "The cut breaks 10.3 Pd–Sb (2.64 to 2.73 Å), 5.1 Ti–Pd (2.64 Å), 5.1 Ti–Sb (3.07 Å), 2.6 Hf–Pd (2.67 Å) and 2.6 Hf–Sb (3.20 Å) bonds per nm², for the two new faces together.", "The remaining notes are on the crystal's structure and ground state.", "Without spin–orbit coupling, a narrow gap in r²SCAN of a compound of Sb, Te, Hg or Tl can be too wide as well as too narrow."]}, "run_times": {"this_property": ["The learned potential PET-OMat, first guess at the structure, which DFT may not use (11 atoms): 7 s on 4 vCPUs (AMD EPYC).", "The learned potential PET-OMat, screening and relaxations of candidate slabs, 4 runs (at most 128 atoms): from 51 s (1 face) to 5.5 min (12 faces) on 16 vCPUs (AMD EPYC), summing to 8.7 min.", "r²SCAN single point, 38 runs: from 25 s (22 atoms, 12 k-points, cell with vacuum) to 27 min (110 atoms, 32 k-points, cell with vacuum) on 16 vCPUs, summing to 2.6 h.", "r²SCAN single point, 4 runs: from 52 s (11 atoms, 150 k-points) to 2.0 min (33 atoms, 9 k-points, cell with vacuum) on 4 vCPUs (Intel Xeon), summing to 5.2 min.", "r²SCAN relaxation in a fixed cell, 18 runs (cell with vacuum): from 37 s (33 atoms, 25 k-points, 5 steps) to 18 min (110 atoms, 15 k-points, 6 steps) on 16 vCPUs, summing to 75 min.", "HSE06 single point with band energies (11 atoms, 75 k-points, bands at 4 k-points): 75 s on 16 vCPUs (Intel Xeon).", "r²SCAN single point with band energies (11 atoms, 75 k-points, bands at 1 k-point): 16 s on 4 vCPUs (Intel Xeon).", "r²SCAN single point with band energies, 2 runs (66 atoms, cell with vacuum): 3.7 min (36 k-points, bands at 14 k-points) and 9.2 min (40 k-points, bands at 17 k-points) on 16 vCPUs.", "HSE06 single point, 6 runs (cell with vacuum): from 4.0 min (44 atoms, 6 k-points) to 25 min (66 atoms, 6 k-points) on 16 vCPUs, summing to 68 min.", "Together these used 86 vCPU-hours.", "These runs were for 7 cuts of its faces together."]}}